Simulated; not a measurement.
{"formula": "KLiSe2", "space_group": "I-42d", "property": "Bader charges", "method": {"name": "r²SCAN+rVV10, with Bader's analysis of the density", "program": "our DFT code", "known_error": "In our tests on over 100 crystals, our DFT code's and VASP's mean charges of an element differed by 0.01 e in the median, and by about 0.3 e at most, in perchlorates, where our DFT code's match a calculation with all the electrons."}, "notes": ["A Bader charge is not an oxidation state: in a salt it's usually smaller, and in an alloy it also counts how the atoms share the space.", "Our own script averages the atoms' charges, and gives any maximum of the density on a bond between two like atoms of a non-metal or metalloid to those atoms.", "Electrons between the atoms, as in an electride, count as an atom's unless the density has a maximum there."], "caution": "The crystal's structure or ground state is in some doubt; see the notes after the results.", "structure": {"cell": {"a": 5.242, "c": 16.384}, "sites": [["K", "4a", 0, 0, 0], ["Li", "4b", 0, 0, 0.5], ["Se", "8d", 0.4389, 0.25, 0.125]], "relaxed_in": "r²SCAN+rVV10", "starting_structure": "a calculated one from the Alexandria database"}, "values": {"mean_charges_e": {"K": 0.83, "Li": 0.87, "Se": -0.85}, "mean_basin_volumes_Å3": {"K": 23.8, "Li": 3.7, "Se": 42.3}}, "ground_state": {"method": "r²SCAN+rVV10", "program": "our DFT code", "energy_above_hull_meV_per_atom": 115, "magnetic_order": "none"}, "notes_on_the_results": {"notes": ["The remaining notes are on the crystal's structure and ground state.", "The ground state's bands, in r²SCAN+rVV10, touch or overlap only slightly, and that functional can close a real gap."]}, "run_times": {"this_property": ["Our DFT code, r²SCAN+rVV10 single point with Bader charges (8 atoms, 392 k-points, spin-polarised): 18 s on 16 vCPUs (AMD EPYC)."]}}